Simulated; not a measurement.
{"formula": "KEuBr3", "space_group": "Cmcm", "property": "electric field gradients and quadrupole couplings", "method": {"name": "r²SCAN+rVV10", "program": "dft", "known_error": "In our tests on 74 crystals, none a known magnet or with a U, 83 quadrupole couplings lay typically 10% from the measured ones, but small ones can be far off, and in four salts with nearly degenerate d orbitals Fe's Mössbauer splittings were mostly 1.6 to 3 times too large."}, "notes": ["The gradients are for atoms at rest. Vzz is the tensor's principal value of largest size. A coupling is the size of eQVzz/h, for the isotope's tabulated quadrupole moment Q (Stone, IAEA, INDC(NDS)-0833, 2021). A site's number counts its element's sites in the structure's order.", "Spin–orbit coupling is left out, which can move the gradients at and beside Eu. In our tests it moved some heavy elements' by next to nothing, and Bi's in Bi₂Se₃ by over half.", "We haven't compared a gradient at Eu with measurement, so the known error doesn't cover it.", "The gradients are those of the magnetic state, whose order, uneven filling of the orbitals or slight distortion can give a site a gradient or an asymmetry that the structure's symmetry forbids. Where it makes a site's atoms differ, the largest is given. An NQR line leaves out the hyperfine field of that order, which would split it.", "The remaining notes are on the crystal's structure and ground state.", "r²SCAN can make the volume of a compound of divalent Eu 5% too small.", "r²SCAN puts europium's filled 4f states too high, so the real gap may be much wider than r²SCAN's.", "r²SCAN+rVV10 can choose the wrong magnetic order, or give one to a crystal that really has none."], "caution": "Some of these results are doubtful; see the notes after them.", "values": {"sites": {"K": {"Vzz_1e21_V_per_m2": 0.52, "asymmetry": 0.78, "isotope": "39K", "quadrupole_coupling_size_MHz": 0.758, "highest_NQR_line_MHz": 0.415}, "Eu": {"Vzz_1e21_V_per_m2": 2.97, "asymmetry": 0.66, "isotope": "151Eu", "quadrupole_coupling_size_MHz": 65.0, "highest_NQR_line_MHz": 18.2}, "Br1": {"Vzz_1e21_V_per_m2": -5.14, "asymmetry": 0.85, "Vzz_axis": "along a", "isotope": "79Br", "quadrupole_coupling_size_MHz": 38.4, "highest_NQR_line_MHz": 21.4}, "Br2": {"Vzz_1e21_V_per_m2": -5.94, "asymmetry": 0.23, "Vzz_axis": "at 81° to its shortest bond (to Eu)", "isotope": "79Br", "quadrupole_coupling_size_MHz": 44.4, "highest_NQR_line_MHz": 22.4}}}, "structure": {"cell": {"a": 4.357, "b": 14.102, "c": 10.982}, "sites": [["K", "4c", 0, 0.2504, 0.25], ["Eu", "4a", 0, 0, 0], ["Br", "4c", 0, 0.9198, 0.25], ["Br", "8f", 0, 0.36, 0.562]], "relaxed_in": "r²SCAN+rVV10", "starting_structure": "a calculated one, made by putting other elements into a structure from the Materials Project or the Crystallography Open Database and relaxing it with the learned potential PET-OMat"}, "ground_state": {"method": "r²SCAN+rVV10", "program": "dft", "energy_above_hull_meV_per_atom": 25, "magnetic_order": "ferromagnetic", "kind_of_order_is_decided_in_this_method": false}, "notes_on_the_results": {"notes": ["By Löwdin's projections, Br1's p orbital along the axis of Vzz holds 1.88 electrons, and the two across it 1.82 each on average; Br2's p orbital along the axis of Vzz holds 1.88 electrons, and the two across it 1.82 each on average. These counts move charge from anions to cations, so they compare only between sites with like neighbours, and to about 0.03 electron. In our tests an imbalance of under 0.2 electron followed the gradient poorly.", "Where the asymmetry is near 1, Vzz's sign and axis say little.", "The remaining notes are on the crystal's structure and ground state.", "Learned potentials relaxed some other structures of this formula and put them higher, and DFT didn't calculate them, so one may still be lower.", "The magnetic order is undecided, since the lowest states are too close to rank with confidence.", "The gap depends on the order: in r²SCAN+rVV10 and on the same k-points, another state, with opposed spins and no net moment, has a gap that is 0.11 eV wider."]}, "run_times": {"this_property": ["r²SCAN+rVV10 single point with electric field gradients (10 atoms, 160 k-points, spin-polarised): 61 s on 16 vCPUs (Intel Xeon).", "r²SCAN+rVV10 single point (10 atoms, 160 k-points, spin-polarised): 67 s on 16 vCPUs (Intel Xeon).", "Together these used 34 vCPU-minutes."]}}